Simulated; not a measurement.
{"formula": "ZnFeO3", "space_group": "P-1", "property": "orbital make-up of the electronic states", "method": {"name": "r²SCAN+U (U = 2.5 eV on Fe), with Löwdin's projections of the states", "program": "our DFT code", "known_error": "In our tests on eleven compounds of Cr to Ni, VASP's U, which acts on other orbitals than our DFT code's, gave the d states 1 to 9 points more of the valence edge, in one made the lowest empty state another band's, and moved the d states' centre up by up to 0.4 eV and the anion's p down by up to 0.6 in the five where those were compared, while another choice of orbitals often changes a share by 10 to 60% of itself."}, "notes": ["Our DFT code projects the states on free atoms' orbitals, made orthogonal by Löwdin's method, and our own script averages over energy, so counts and shares are approximate.", "A shell's centre is the mean energy of the middle 80% of its filled states, over all its element's atoms, and its marks are the means around their 10% and 90% points. Its count includes its share of the bonds, so a formally empty shell has one too.", "What a shell has below the lowest energy that is counted, as in the 2s bands of N, O and F, is left out, so its count can be short.", "In our tests against measurement (in arXiv:1505.05245 and arXiv:2007.11150), r²SCAN put the d states of Zn and Cd 1.6 to 3.2 eV too high.", "Energies are from the valence-band top, and states are counted down to −12 eV, or −17 for Zn 3d. A shell may have gaps between its marks, so its centre is a mean and needn't be a level. Weight in a distant band can pull a mark far out, and the centre too.", "The U lowers the filled states of the shell that it acts on and raises the empty ones, so these figures depend on its size.", "The shares of the highest filled and the lowest empty state are means over any states that are degenerate with them. Those within 0.3 eV can differ, since a flatter band nearby can outweigh that state.", "The rest of the states lies in shells that aren't named, such as most elements' outer s, or in no orbital, as between the atoms. Most metals' empty p shells aren't projected on, so their neighbours' counts and shares take in part of that weight.", "The remaining notes are on the crystal's structure and ground state.", "In our tests on oxides, the gap in r²SCAN with a U missed measured ones by 0.5 eV on average, and was about as often too wide as too narrow.", "r²SCAN+U can choose the wrong magnetic order, or give one to a crystal that really has none."], "caution": "The crystal's structure or ground state is in some doubt; see the notes after the results.", "values": {"filled_shells": {"Zn 3d": {"electrons_per_atom": 9.9, "centre_eV": -4.76, "lower_mark_eV": -5.8, "upper_mark_eV": -2.7}, "Fe 3d": {"electrons_per_atom": 5.6, "centre_eV": -5.67, "lower_mark_eV": -7.3, "upper_mark_eV": -2.0}, "O 2p": {"electrons_per_atom": 5.1, "centre_eV": -3.09, "lower_mark_eV": -6.3, "upper_mark_eV": -0.8}}, "shares_within_0.3_eV_of_the_valence_band_top_percent": {"O 2p": 76, "Fe 3d": 15, "Zn 3d": 7, "the rest": 2}, "shares_within_0.3_eV_of_the_conduction_band_bottom_percent": {"O 2p": 61, "Fe 3d": 32, "Zn 3d": 2, "the rest": 5}, "shares_of_the_highest_filled_state_percent": {"O 2p": 75, "Fe 3d": 19, "Zn 3d": 5, "the rest": 2}, "shares_of_the_lowest_empty_state_percent": {"O 2p": 60, "Fe 3d": 33, "Zn 3d": 1, "the rest": 6}}, "structure": {"cell": {"a": 4.947, "b": 5.004, "c": 5.323, "alpha": 62.48, "beta": 65.92, "gamma": 62.9}, "sites": [["Zn", "2i", 0.1352, 0.1344, 0.0901], ["Fe", "2i", 0.3463, 0.3406, 0.4625], ["O", "2i", 0.0814, 0.4452, 0.2506], ["O", "2i", 0.2653, 0.9627, 0.7319], ["O", "2i", 0.449, 0.7161, 0.2697]], "relaxed_in": "r²SCAN+U (U = 2.5 eV on Fe)", "starting_structure": "a calculated one from the Materials Project"}, "ground_state": {"method": "r²SCAN+U", "program": "our DFT code", "energy_above_hull_meV_per_atom": 107, "magnetic_order": "antiferromagnetic", "kind_of_order_is_decided_in_this_method": false}, "notes_on_the_results": {"notes": ["The remaining notes are on the crystal's structure and ground state.", "The crystal's relaxation began in space group R-3 with 10 atoms in the primitive cell, and didn't keep that symmetry.", "The magnetic order is undecided, since the states that were compared may fill their orbitals differently.", "Against the structure on which the magnetic orders were first compared, the lowest one's relaxation strains the crystal by up to 4.7% and shifts atoms by up to 0.10 Å.", "The electrons with a U may settle in several states, and this is the lowest that a search found in this cell."]}, "run_times": {"this_property": ["Our DFT code, r²SCAN+U single point with density of states (20 atoms, 144 k-points, 968-point k-mesh for the density of states, spin-polarised): 4.9 min on 16 vCPUs (AMD EPYC)."]}}